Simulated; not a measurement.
{"formula": "Pd14ZnAl", "space_group": "P4/mmm", "property": "relaxed structure and formation energy", "method": {"name": "r²SCAN", "program": "dft", "known_error": "On alloys and other crystals with few anions or none in our tests, it missed measured formation enthalpies by 0.05 eV per atom and volumes by 1.5% on average. Its competing phases and elements may have used any of our builds. Put on one zero, their energies agreed within 0.13 meV per atom in nine of ten, but about one magnetic run in fifty ended in another state."}, "notes": ["A learned potential took the relaxation's first steps, and DFT finished it. No distortion of lower symmetry was looked for, except any that an order of spins or orbitals brings, so the crystal may be unstable against one.", "The hull is built from a list of measured and predicted phases of these elements, in the same method. Most of those were relaxed by a learned potential and then loosely by DFT, which in a few left the potential's cell as it was.", "In our tests the cohesive energies of 22 transition metals missed by 0.4 eV per atom on average, and a compound carries its elements' errors in proportion.", "The states at the Fermi level are averaged over about 0.1 eV.", "A label such as Pd1 counts that element's sites, in the structure's order.", "The formation energy is relative to fcc Pd (ferromagnetic in r²SCAN, unlike the real metal; the moments lower that metal by about 10 meV per Pd atom), hcp Zn and fcc Al.", "Our list of phases has no other structure of this formula, so none was compared."], "structure": {"cell": {"a": 5.524, "c": 7.709}, "sites": [["Pd", "1a", 0, 0, 0], ["Pd", "1c", 0.5, 0.5, 0], ["Pd", "2e", 0, 0.5, 0.5], ["Pd", "2f", 0, 0.5, 0], ["Pd", "8r", 0.2511, 0.2511, 0.2575], ["Zn", "1b", 0, 0, 0.5], ["Al", "1d", 0.5, 0.5, 0.5]], "relaxed_in": "r²SCAN", "before_relaxation": {"source": "a calculated one from the Alexandria database", "space_group": "P4/mmm", "cell": {"a": 5.608, "c": 7.71}, "sites": [["Pd", "1a", 0, 0, 0], ["Pd", "1c", 0.5, 0.5, 0], ["Pd", "2e", 0, 0.5, 0.5], ["Pd", "2f", 0, 0.5, 0], ["Pd", "8r", 0.2514, 0.2514, 0.2577], ["Zn", "1b", 0, 0, 0.5], ["Al", "1d", 0.5, 0.5, 0.5]]}}, "values": {"formation_energy_eV_per_atom": -0.257, "energy_above_hull_meV_per_atom": 10, "cohesive_energy_eV_per_atom": 4.16, "band_gap_eV": 0.0, "states_at_fermi_level_per_eV_per_atom": 1.12, "unenhanced_sommerfeld_coefficient_mJ_per_K2_per_mol_of_atoms": 2.65, "density_g_per_cm3": 11.17, "volume_Å3_per_atom": 14.7, "magnetic_order": "none", "dimensions_of_bonding": 3, "is_polar": false, "nearest_neighbours_Å": {"Pd–Al": 2.7, "Pd–Pd": 2.7, "Pd–Zn": 2.71}, "neighbours": {"Pd1, Pd2 and Pd4": "12 Pd at 2.76 to 2.79 Å [cuboctahedron]", "Pd3": "8 Pd at 2.70 Å, 2 Zn at 2.76 Å and 2 Al at 2.76 Å [cuboctahedron]", "Pd5": "1 Al at 2.70 Å, 10 Pd at 2.70 to 2.79 Å and 1 Zn at 2.71 Å [cuboctahedron]", "Zn": "12 Pd (8 at 2.71 and 4 at 2.76 Å) [cuboctahedron]", "Al": "12 Pd (8 at 2.70 and 4 at 2.76 Å) [cuboctahedron]"}, "shortest_distances_of_other_pairs_Å": {"Zn–Al": 3.91}, "lowest_mixture_of_other_formulas": [{"formula": "Pd8Zn", "space_group": "I4/mmm", "share_of_atoms": 0.562, "formation_energy_eV_per_atom": -0.166, "structure_is_from": "OQMD"}, {"formula": "Pd5Al", "space_group": "Pnma", "share_of_atoms": 0.375, "formation_energy_eV_per_atom": -0.463, "structure_is_from": "the Materials Project"}, {"formula": "Pd", "share_of_atoms": 0.062}], "energy_above_that_mixture_meV_per_atom": 10}, "notes_on_the_results": {"notes": ["The relaxed crystal is itself among the listed phases, one from Alexandria.", "No lower state came from starting with parallel or opposed spins."]}, "run_times": {"relaxation_and_ground_state": ["The learned potential PET-MAD, first guess at the structure, which DFT may not use (16 atoms): 12 s on 4 vCPUs (Intel Xeon).", "r²SCAN single point, 2 runs (16 atoms): 12 s (245 k-points, light settings) and 22 s (36 k-points, spin-polarised) on 4 vCPUs (AMD EPYC).", "r²SCAN single point, 18 runs (16 atoms): from 8 s to 29 s (both of those: 245 k-points, spin-polarised, light settings) on 16 vCPUs, summing to 4.3 min.", "r²SCAN relaxation (16 atoms, 150 k-points, 5 steps): 7 s on 16 vCPUs (AMD EPYC).", "r²SCAN single point with band energies (16 atoms, 245 k-points, bands at 100 k-points): 12 s on 16 vCPUs (AMD EPYC).", "Together these used 76 vCPU-minutes."]}}